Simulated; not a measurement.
{"formula": "RbYCdCl6", "space_group": "P-31c", "property": "orbital make-up of the electronic states", "method": {"name": "r²SCAN+rVV10, with Löwdin's projections of the states", "program": "our DFT code", "known_error": "In our tests on 61 crystals, our DFT code and VASP agreed within 0.05 eV on a centre and 1 point on a share nine times in ten, but another choice of orbitals often changes a share by 10 to 60% of itself, and typically moves a centre by 0.1 eV, or by 0.3 for an early metal's d and 0.7 for a metal's p."}, "notes": ["Our DFT code projects the states on free atoms' orbitals, made orthogonal by Löwdin's method, and our own script averages over energy, so counts and shares are approximate.", "A shell's centre is the mean energy of the middle 80% of its filled states, over all its element's atoms, and its marks are the means around their 10% and 90% points. Its count includes its share of the bonds, so a formally empty shell has one too.", "In our tests against measurement (in arXiv:1505.05245 and arXiv:2007.11150), r²SCAN put the d states of Zn and Cd 1.6 to 3.2 eV too high.", "Energies are from the valence-band top, and states are counted down to −17 eV. A shell may have gaps between its marks, so its centre is a mean and needn't be a level. Weight in a distant band can pull a mark far out, and the centre too.", "The shares of the highest filled and the lowest empty state are means over any states that are degenerate with them. Those within 0.3 eV can differ, since a flatter band nearby can outweigh that state.", "The d shell of Y is wide enough to take in part of the neighbours' states, so its weight in the filled states can be too high.", "These states are calculated without spin–orbit coupling, which would split Rb 4p.", "The remaining notes are on the crystal's structure and ground state.", "The gap of a halide in r²SCAN+rVV10 is typically 25 to 35% too narrow, by our tests."], "caution": "Some of these results are doubtful; see the notes after them.", "values": {"filled_shells": {"Rb 4p": {"electrons_per_atom": 6.0, "centre_eV": -8.08, "lower_mark_eV": -8.1, "upper_mark_eV": -8.0}, "Y 4d": {"electrons_per_atom": 1.6, "centre_eV": null, "lower_mark_eV": null, "upper_mark_eV": -0.8}, "Cd 4d": {"electrons_per_atom": 10.0, "centre_eV": -6.14, "lower_mark_eV": -6.2, "upper_mark_eV": -5.7}, "Cl 3p": {"electrons_per_atom": 5.6, "centre_eV": -1.05, "lower_mark_eV": -2.2, "upper_mark_eV": -0.2}}, "shares_within_0.3_eV_of_the_valence_band_top_percent": {"Cl 3p": 95, "Cd 4d": 4, "the rest": 1}, "shares_within_0.3_eV_of_the_conduction_band_bottom_percent": {"Y 4d": 35, "Cl 3p": 10, "the rest": 55}, "shares_of_the_highest_filled_state_percent": {"Cl 3p": 95, "Cd 4d": 5, "the rest": 1}, "shares_of_the_lowest_empty_state_percent": {"Y 4d": 22, "Cl 3p": 8, "the rest": 70}}, "structure": {"cell": {"a": 6.864, "c": 13.908}, "sites": [["Rb", "2b", 0, 0, 0], ["Y", "2c", "1/3", "2/3", 0.25], ["Cd", "2d", "2/3", "1/3", 0.25], ["Cl", "12i", -0.001, 0.375, 0.1408]], "relaxed_in": "r²SCAN+rVV10", "starting_structure": "a calculated one from the Alexandria database"}, "ground_state": {"method": "r²SCAN+rVV10", "program": "our DFT code", "energy_above_hull_meV_per_atom": 32, "magnetic_order": "none"}, "notes_on_the_results": {"notes": ["Part of Y 4d lies far down, among the s bands, which pull its lower mark down to −13.3 eV, and can pull its centre too, which comes out at −3.23 eV, so neither is given as a value.", "The highest energy at which Rb 4p holds most of the states is −8.03 eV, and the next band begins 1.75 eV above that.", "The rest of the states lies in shells that aren't named, such as most elements' outer s, or in no orbital, as between the atoms. At the conduction-band bottom it is so large that the named shells are a poor description. Most metals' empty p shells aren't projected on, so their neighbours' counts and shares take in part of that weight."]}, "run_times": {"this_property": ["Our DFT code, r²SCAN+rVV10 single point with density of states (18 atoms, 75 k-points, 400-point k-mesh for the density of states): 28 s on 16 vCPUs (Intel Xeon)."]}}